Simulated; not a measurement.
{"property": "XPS core-level shifts at a defect", "host": "diamond", "formula": "C", "space_group": "Fd-3m", "defect": "O on a site of C next to S on a site of C", "symbol": "O_C–S_C(+2)", "charge": 2, "series": ["Core-level shifts of O in diamond", "Core-level shifts of S in diamond", "Core-level shifts of the host's atoms around a guest on a site of C next to S on a site of C in diamond"], "method": "Every value is calculated by DFT, and not measured, in the plane-wave PAW program VASP 6.6.1. The cell has 216 sites, on a lattice from r²SCAN in our DFT code, with one mean-value k-point, a cutoff of 410 eV and the PAW files C, O and S_GW. The start is the lowest state of this charge in an earlier search of many sites, shapes and spins, in r²SCAN and HSE06. Its relaxation is in the meta-GGA r²SCAN, as a closed shell. That state's bonds, charges and core levels are used to choose at most three atoms, within 5.5 Å of the defect. On that structure, r²SCAN, the screened hybrid HSE06 and the GGA PBEsol give each one's binding energy as the difference of two total energies (ΔSCF), without and with a whole core hole. Its electron leaves the cell, the valence electrons relax, and the atoms and the other core electrons are held. The hole has no spin, and there is no spin–orbit coupling. Such an energy holds a constant of the PAW file, so only its shift is given, from a reference in the same supercell. Our own code aligns each cell with the perfect one by its far atoms' core levels, and takes out the potential of a charged defect's images, as Kumagai and Oba's point charges (Phys. Rev. B 89, 195205) in the crystal's calculated static permittivity. The warm-ups start from neutral atoms' density, which in a charged cell draws a harmless warning from VASP's mixer (BRMIX).", "definitions": "A positive shift is to a higher binding energy. It's that between two peaks of one sample, with one Fermi level, in the limit of few defects. A defect that moves the Fermi level also moves all the peaks together, which isn't counted. A charged defect's own potential is counted, with no screening by free carriers or by a nearby defect of the other sign. The initial-state part is from the Kohn–Sham core level in the ground state, and the screening part is the rest, which is negative where the electrons screen the hole better than at the reference. The final state is the one that an SCF with a closed shell reached, and there are no satellites, widths or intensities. Few atoms lie beside a dilute defect, so a shift doesn't show that its peak could be seen. A small v is a vacancy.", "lab_check": "This method missed its lab check, whose mark was a mean miss of 25%. On 36 shifts of a host's atom with one or two known bonds changed, r²SCAN's mean miss was 0.63 eV, or 56% of the measured shifts' mean size (59% in HSE06 and 52% in PBEsol). Of the 34 that were measured at 0.3 eV or more, it gave 33 the right sign and 1 almost no shift, but it gave the smaller shift of Si–H in silicon the wrong sign. All are lines of O, C, Si, Ge or As, so no metal's line was checked, and none was measured at a lone defect in a bulk crystal. They are of the same bond at a surface, at an interface or in a film, where its strain, screening and charge differ. Our shift was too large in 13 of the 14 where our defect was charged (mostly O–H), and too small in 15 of the 22 where it was neutral. On 6 shifts between two forms of a guest, mostly in heavily doped or implanted samples, r²SCAN's mean miss was 2.55 eV (89%), with every sign right. Most of that miss is from two shifts in SiO₂ between forms of opposite charge, which it made about 2.5 times too large.", "known_error": "In our tests in r²SCAN, a cell about twice as large moved 35 shifts at 16 charged defects by a mean 0.02 eV (1.5% of their mean size) and at most 0.08, and 12 shifts at 6 neutral ones by a mean 0.04 eV (6%) and at most 0.15, at a deep defect in silicon. A cutoff of 600 eV with harder PAW files for the light elements moved 20 shifts by a mean 0.01 eV (0.7%). Like atoms' core levels in the perfect cells differ by up to 0.04 eV, and mostly by under 0.01, so a shift of under 0.1 eV means little. Searching 61 defects again, with three times the random moves, found a lower state at 7 of their 183 stable charges (4%).", "notes": ["With one k-point, atoms that should be alike beside a deep defect in silicon can differ in their places and shifts, and the most shifted of them is the one given. This host has shown the same error.", "In our tests on a few gas molecules, the frozen core of this PAW file for S made S 2p shifts about 6% larger than all-electron ΔSCF's in PySCF."], "lines": [{"line": "O 1s", "atom": "O1", "which": "the defect's own O", "neighbours_in_r²SCAN": "3 C at 1.52 Å", "against": "the line of O_i(0) in the same crystal", "shift_eV": {"r²SCAN": 3.6, "HSE06": 3.78, "PBEsol": 3.56}, "agreement_between_methods": "The three methods agree on the sign. They span 0.22 eV, or 6% of their mean size.", "parts_in_r²SCAN_eV": {"initial_state": 4.89, "screening": -1.29}, "alignment_and_images_included_in_r²SCAN_eV": 1.28, "reference_sites_in_r²SCAN": [{"neighbours": "2 C at 1.27 Å"}]}, {"line": "S 2p", "atom": "S2", "which": "the defect's own S", "neighbours_in_r²SCAN": "3 C at 1.68 Å and 1 O at 2.17 Å", "against": "the line of S_C(+2) in the same crystal", "shift_eV": {"r²SCAN": -2.75, "HSE06": -2.83, "PBEsol": -2.59}, "agreement_between_methods": "The three methods agree on the sign. They span 0.24 eV, or 9% of their mean size.", "parts_in_r²SCAN_eV": {"initial_state": -3.07, "screening": 0.32}, "alignment_and_images_included_in_r²SCAN_eV": -0.03, "reference_sites_in_r²SCAN": [{"neighbours": "4 C at 1.70 Å"}]}, {"line": "C 1s", "atom": "C4", "which": "the C whose bonds the defect changes most, or one of several such, which is on or near a site of its own, 1.5 Å from the nearest part of the defect", "neighbours_in_r²SCAN": "3 C at 1.51 to 1.54 Å and 1 O at 1.52 Å", "against": "the line of C in the perfect crystal", "shift_eV": {"r²SCAN": 3.52, "HSE06": 3.7, "PBEsol": 3.42}, "agreement_between_methods": "The three methods agree on the sign. They span 0.28 eV, or 8% of their mean size.", "parts_in_r²SCAN_eV": {"initial_state": 3.55, "screening": -0.03}, "alignment_and_images_included_in_r²SCAN_eV": 1.32, "reference_sites_in_r²SCAN": [{"neighbours": "4 C at 1.54 Å"}]}], "structure_in_r²SCAN": {"shape": "One O lies 0.55 Å from a 4-fold site of C, with 3 C at 1.52 Å. One S lies on a 4-fold site of C, with 3 C at 1.68 Å and 1 O at 2.17 Å. Those two atoms are 2.17 Å apart.", "largest_force_eV_per_Å": 0.02, "triplet_above_the_closed_shell_at_this_structure_and_k_point_eV": 3.18, "nearest_and_most_shifted_atoms": {"columns": "atom, x, y and z (Å from the defect's middle), and initial-state shift (eV; C 1s, O 1s and S 2p) from its own site in the perfect crystal, or for one of the defect's own atoms from its reference", "rows": ["O1 -0.627 0.627 -0.628 +4.89", "S2 0.627 -0.626 0.628 -3.07", "C3 -1.290 -0.569 -1.291 +3.55", "C4 0.570 1.290 -1.291 +3.55", "C5 -1.290 1.290 0.571 +3.55", "C6 -0.364 -1.588 1.589 +2.27", "C7 1.589 0.364 1.589 +2.28", "C8 1.589 -1.588 -0.364 +2.28", "C9 -2.149 0.321 -2.149 +1.44", "C10 -0.321 2.149 -2.149 +1.44", "C11 -2.149 2.149 -0.320 +1.45", "C12 -1.216 1.216 -3.012 +1.32", "C13 -3.012 1.216 -1.215 +1.32", "C14 -1.216 3.012 -1.215 +1.32", "C15 0.587 -2.415 2.416 +1.47", "C16 2.415 -0.587 2.416 +1.47", "C17 -2.088 0.304 1.448 +1.93", "C18 -0.303 2.088 1.448 +1.93"]}, "references": {"O_i(0)": "One O lies 0.88 Å from a 4-fold site of C, with 2 C at 1.27 Å. Of the host's other atoms, these have drawn apart: C–C from 1.54 to 2.38 Å.", "S_C(+2)": "One S lies on a 4-fold site of C, with 4 C at 1.70 Å."}, "primitive_cell_Å": ["0.0000 1.7799 -1.7799", "-1.7799 -1.7799 0.0000", "0.0000 1.7799 1.7799"], "supercell_matrix": [[-3, 0, 3], [-3, 0, -3], [-3, -6, -3]], "nearest_image_Å": 10.7}, "run_times": ["r²SCAN relaxation in VASP, with core levels and a triplet's single point, 3 runs (216 to 217 atoms): 255 to 361 s each on 16 vCPUs (AMD EPYC, Intel Xeon).", "r²SCAN relaxation of the perfect cell in VASP, with core levels and Bader charges (216 atoms): 156 s on 16 vCPUs (AMD EPYC).", "r²SCAN single point in VASP, and its Bader charges in critic2 (216 atoms): 141 s on 16 vCPUs (AMD EPYC).", "r²SCAN single points without a core hole and with each, in VASP, from a semilocal warm-up, 4 runs (216 to 217 atoms): 153 to 341 s each on 16 vCPUs (AMD EPYC).", "HSE06 single point without a core hole, in VASP, from a semilocal warm-up, 4 runs (216 to 217 atoms): 314 to 492 s each on 16 vCPUs (AMD EPYC, Intel Xeon).", "HSE06 single point with a core hole, in VASP, from a semilocal warm-up, 6 runs (216 to 217 atoms): 237 to 553 s each on 16 vCPUs (AMD EPYC, Intel Xeon).", "PBEsol single points without a core hole and with each, in VASP, from a semilocal warm-up, 4 runs (216 to 217 atoms): 126 to 279 s each on 16 vCPUs (AMD EPYC).", "PBEsol single point without a core hole, in VASP, from a semilocal warm-up (216 atoms): 80 s on 16 vCPUs (AMD EPYC)."]}